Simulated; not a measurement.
{"formula": "AuAlCr4S8", "space_group": "F-43m", "property": "phonon spectrum", "method": {"name": "harmonic phonons by finite displacements in r²SCAN", "program": "The DFT code for the forces and phonopy 4.13 for the interpolation, with our own scripts for the force constants and sums", "known_error": "In our tests of r²SCAN on magnetic insulators, mostly with a U, the highest optical frequency at Γ, without any longitudinal shift, was typically 1% from the measured one and at worst 35% (17 crystals), and the entropy, which lacks the spins' part, up to 22% too low (4)."}, "notes": ["The force constants are from frozen waves at 4 distinct wavevectors, on a superlattice that is at least 14 Å across.", "Its magnetic state has less symmetry than its space group, as has any distortion that comes with it, which can split modes, and where it makes two kinds of one named point, the softer is listed.", "The LO–TO splitting is from Born charges and ε∞ found by perturbation theory with PBEsol+U, on the crystal as relaxed in PBEsol+U, with a U of 2.8 eV on Cr, so the longitudinal modes and the highest frequency are less sure than the rest.", "The optical frequencies at Γ are without the shift of the longitudinal modes.", "The sums over the modes are given whether or not the crystal survives to each temperature, and leave out anharmonicity, thermal expansion and the spins' part.", "An instability between the calculated wavevectors could be missed, as could a weak one to a uniform strain.", "The Debye temperature is that of a Debye spectrum with the same mean frequency, and can lie far from the usual one, which rests on the sound waves.", "The dispersion's lines are in the reciprocal axes of the conventional cell, and run from Γ up to the wave that doubles the primitive cell. A point with * is interpolated, which is least sure for the lowest branches, and can make a real mode imaginary. At ζ = 0 the longitudinal modes have their shift for that direction. The moments make some equivalent directions unlike. Each line is only one of those, and its indices don't say which.", "The values leave out spin–orbit coupling.", "The remaining notes are on the crystal's structure and ground state.", "r²SCAN can choose the wrong magnetic order, or give one to a crystal that really has none."], "caution": "The crystal's structure or ground state is in some doubt; see the notes after the results.", "structure": {"cell": {"a": 10.063}, "sites": [["Au", "4a", 0, 0, 0], ["Al", "4c", 0.25, 0.25, 0.25], ["Cr", "16e", 0.6276, 0.6276, 0.6276], ["S", "16e", 0.3817, 0.3817, 0.3817], ["S", "16e", 0.8614, 0.8614, 0.8614]], "relaxed_in": "r²SCAN", "starting_structure": "a guess, made by putting other elements into another crystal's structure, and relaxing or resizing it with learned potentials"}, "values": {"has_imaginary_modes": false, "highest_frequency_cm-1": 427, "optical_frequencies_at_gamma_cm-1": [66, 67, 67, 135, 135, 135, 168, 168, 178, 196, 201, 230, 230, 230, 241, 241, 245, 246, 246, 292, 300, 300, 302, 313, 313, 314, 315, 316, 336, 336, 340, 376, 378, 378, 382, 401, 402, 402, 410], "highest_longitudinal_frequency_at_gamma_cm-1": 419, "frequencies_at_zone_boundary_cm-1": {"L": [47, 48, 60, 89, 89, 119, 123, 127, 160, 170, 173, 190, 191, 193, 200, 238, 240, 242, 252, 254, 259, 259, 273, 282, 283, 307, 310, 310, 318, 319, 320, 335, 336, 341, 362, 369, 369, 391, 400, 400, 403, 424], "X": [48, 48, 62, 109, 115, 125, 130, 140, 156, 174, 178, 181, 182, 214, 220, 222, 224, 224, 238, 249, 266, 266, 278, 281, 283, 307, 309, 312, 314, 318, 321, 339, 343, 347, 363, 368, 369, 386, 387, 395, 399, 427]}, "dispersion_cm-1": {"(ζ, 0, 0)": {"ζ = 0": [0, 0, 0, 66, 67, 67, 135, 135, 135, 168, 168, 178, 196, 201, 230, 230, 230, 241, 242, 245, 246, 246, 292, 300, 302, 305, 313, 313, 314, 315, 315, 336, 340, 341, 376, 378, 379, 382, 401, 402, 410, 419], "ζ = 1/2*": [40, 42, 58, 79, 83, 103, 134, 136, 144, 162, 170, 175, 191, 204, 232, 233, 236, 236, 246, 247, 248, 249, 282, 290, 292, 309, 312, 313, 315, 317, 319, 338, 338, 339, 370, 375, 377, 380, 399, 401, 403, 423], "ζ = 1": [48, 48, 62, 109, 115, 125, 130, 140, 156, 174, 178, 181, 182, 214, 220, 222, 224, 224, 238, 249, 266, 266, 278, 281, 283, 307, 309, 312, 314, 318, 321, 339, 343, 347, 363, 368, 369, 386, 387, 395, 399, 427]}, "(ζ, ζ, 0)": {"ζ = 0": [0, 0, 0, 66, 67, 67, 135, 135, 135, 168, 168, 178, 196, 201, 230, 230, 230, 241, 242, 245, 246, 246, 292, 300, 302, 305, 313, 313, 314, 315, 315, 336, 340, 341, 376, 378, 379, 382, 401, 402, 410, 419], "ζ = 1/2*": [47, 49, 59, 84, 95, 123, 130, 136, 148, 162, 164, 189, 191, 201, 214, 235, 237, 240, 246, 251, 253, 260, 275, 281, 293, 307, 310, 311, 314, 319, 321, 334, 339, 340, 362, 368, 378, 385, 400, 400, 401, 422], "ζ = 1": [48, 48, 60, 109, 109, 126, 126, 135, 152, 174, 174, 182, 182, 218, 220, 220, 232, 235, 237, 249, 268, 268, 277, 280, 280, 308, 310, 310, 316, 316, 318, 338, 338, 344, 363, 366, 366, 385, 387, 398, 398, 425]}, "(ζ, ζ, ζ)": {"ζ = 0": [0, 0, 0, 66, 67, 67, 135, 135, 135, 168, 168, 178, 196, 201, 230, 230, 230, 241, 242, 245, 246, 247, 292, 300, 301, 305, 313, 313, 314, 315, 315, 336, 338, 343, 376, 378, 379, 382, 402, 402, 410, 419], "ζ = 1/4*": [36, 36, 55, 73, 73, 103, 131, 133, 135, 165, 170, 180, 193, 198, 230, 234, 238, 239, 242, 244, 252, 255, 281, 291, 292, 310, 311, 312, 313, 319, 319, 335, 337, 339, 369, 374, 375, 387, 401, 401, 406, 422], "ζ = 1/2": [47, 48, 60, 89, 89, 119, 123, 127, 160, 170, 173, 190, 191, 193, 200, 238, 240, 242, 252, 254, 259, 259, 273, 282, 283, 307, 310, 310, 318, 319, 320, 335, 336, 341, 362, 369, 369, 391, 400, 400, 403, 424]}}, "density_of_states": {"bin_width_cm-1": 25, "percent_of_modes": [0, 4, 3, 3, 3, 8, 4, 6, 4, 11, 7, 6, 14, 7, 6, 7, 6, 0]}, "mean_frequency_cm-1": 252, "mean_frequency_by_element_cm-1": {"Au": 62, "Al": 307, "Cr": 232, "S": 278}, "debye_temperature_of_the_mean_frequency_K": 483, "widest_gap_cm-1": 13, "branch_groups": [{"branches": 31, "range_cm-1": [0, 321], "kinetic_energy_percent": {"S": 53, "Cr": 32}}, {"branches": 3, "range_cm-1": [334, 347], "kinetic_energy_percent": {"S": 63, "Cr": 36}}, {"branches": 7, "range_cm-1": [356, 410], "kinetic_energy_percent": {"S": 72, "Al": 15, "Cr": 13}}, {"branches": 1, "range_cm-1": [419, 427], "kinetic_energy_percent": {"S": 51, "Al": 46}}], "zero_point_energy_meV_per_atom": 46.8, "vibrational_free_energy_meV_per_atom": {"50 K": 46, "100 K": 44, "200 K": 32, "298 K": 11, "600 K": -95, "1000 K": -294}, "vibrational_entropy_J_per_K_mol_atoms": {"50 K": 2.1, "100 K": 6.6, "200 K": 16.9, "298 K": 25.0, "600 K": 41.2, "1000 K": 53.6}, "isochoric_heat_capacity_J_per_K_mol_atoms": {"50 K": 3.7, "100 K": 10.3, "200 K": 18.7, "298 K": 21.8, "600 K": 24.1, "1000 K": 24.6}, "isochoric_specific_heat_at_298_K_J_per_g_K": 0.442, "mean_on_site_force_constant_N_per_m": {"Au": 64, "Al": 168, "Cr": 190, "S": 161}, "rms_displacement_along_one_axis_at_298_K_Å": {"Au": 0.115, "Al": 0.08, "Cr": 0.077, "S": 0.08}, "rms_displacement_along_one_axis_at_0_K_Å": {"Au": 0.04, "Al": 0.05, "Cr": 0.042, "S": 0.047}}, "ground_state": {"method": "r²SCAN", "program": "dft", "energy_above_hull_meV_per_atom": 12, "magnetic_order": "antiferromagnetic"}, "notes_on_the_results": {"notes": ["The zone's boundary is listed only where a wave doubles the cell. The softest mode there has 85% of its kinetic energy on Au, and moves the atoms mostly across the wavevector. Au moves furthest.", "The forces are those of its calculated antiferromagnetic order at 0 K.", "The remaining notes are on the crystal's structure and ground state.", "In its magnetic order, a distortion strains the crystal by up to 0.3%, which is averaged out in the structure that is given.", "Without a U, the gap in r²SCAN of a compound with moments on an open d shell can be several times too narrow."]}, "run_times": {"this_property": ["r²SCAN single point, 60 runs (spin-polarised): from 26 s (28 atoms, 64 k-points) to 2.8 min (56 atoms, 32 k-points) on 16 vCPUs, summing to 90 min.", "PBEsol+U single point, 2 runs (28 atoms, spin-polarised): 39 s (36 k-points) and 52 s (72 k-points) on 4 vCPUs (AMD EPYC).", "PBEsol+U relaxation (28 atoms, 36 k-points, spin-polarised, 5 steps): 22 s on 16 vCPUs (AMD EPYC).", "PBEsol+U single point with band energies, 2 runs (28 atoms, 72 k-points, spin-polarised): 16 s (bands at 15 k-points) and 37 s (bands at 29 k-points) on 16 vCPUs (AMD EPYC).", "PBEsol+U DFPT permittivity and Born charges with their ground state (28 atoms, 54 k-points, further k-points of its own for the field's response, spin-polarised): 69 s on 16 vCPUs (AMD EPYC).", "phonopy, phonon spectrum and thermal properties from given force constants (14 atoms): 4 s on 4 vCPUs (AMD EPYC).", "phonopy, phonon density of states from given force constants (14 atoms): 2 s on 4 vCPUs (AMD EPYC).", "phonopy, phonon dispersion from given force constants (14 atoms): 2 s on 4 vCPUs (AMD EPYC).", "Together these used 25 vCPU-hours."]}}